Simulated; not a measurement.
{"formula": "Cr5Si", "space_group": "Cmmm", "property": "electron–phonon coupling and superconductivity", "method": {"name": "An attempt at harmonic phonons and their coupling to the electrons by linear response in r²SCAN, without spin–orbit coupling, and then at the isotropic Eliashberg equations, with an assumed μ* of 0.13, the conventional value (arXiv:cond-mat/9604124), which we take at the phonons' root mean square energy", "program": "dft", "known_error": "In our tests on 39 superconductors it gave 0.3 to 5.5 times the measured transition temperature, and typically 1.3 times, on 20 its λ was typically 1.5 times the value inferred from experiment, and a few metals that hardly superconduct, or don't, got transitions of up to 12 K."}, "notes": ["The remaining notes are on the crystal's structure and ground state.", "r²SCAN puts the magnetic metals Cr, Fe and Co too low in energy beside many of their compounds, so one that has been made can seem unstable, most of all where that element is among its competing phases.", "r²SCAN can give a metal moments that are too large, or that the real one lacks, and can choose the wrong order."], "caution": "Some of these results are doubtful; see the notes after them.", "structure": {"cell": {"a": 4.105, "b": 8.723, "c": 4.113}, "sites": [["Cr", "2a", 0, 0, 0], ["Cr", "4i", 0, 0.3323, 0], ["Cr", "4j", 0, 0.1706, 0.5], ["Si", "2c", 0.5, 0, 0.5]], "relaxed_in": "r²SCAN", "starting_structure": "a calculated one from the Alexandria database"}, "values": {"electron_phonon_coupling_lambda": null, "superconducting_temperature_K": null}, "ground_state": {"method": "r²SCAN", "program": "dft", "energy_above_hull_meV_per_atom": 44, "magnetic_order": "antiferromagnetic"}, "notes_on_the_results": {"notes": ["No value is given. The ground state has moments, which a run in PBEsol didn't keep, and this calculation is of the crystal without them.", "The run's numbers follow all the same. They may be far off.", "The DFT code relaxed the crystal again in r²SCAN, where its volume is 7.9% smaller. Linear response gave its harmonic phonons and their coupling to the electrons, on a mesh that stands for a supercell 12 Å wide. The electrons' smearing of 0.4 eV, with which the phonons were calculated, can hide a weak charge-density wave. For the sums over the Fermi surface, the phonons and their coupling were interpolated onto a much denser mesh.", "Coupling: λ = 0.21, with 0.31 states per eV per atom at r²SCAN's Fermi level. The density of states is averaged over much less than 0.1 eV, and a mean over that range differs from it. The phonons that couple have a logarithmic mean of 32.3 meV and a root mean square of 34.2 meV, so λ⟨ω²⟩ = 250 meV². That product goes inversely as the mass of the atoms that move, so it weighs light atoms most, and compares the strength of scattering only between crystals of like masses. The highest phonon is 53.5 meV.", "Phonons under 32.9 meV give half of λ. By wavevector, the 26% of the zone that couples most strongly gives half. The three lowest of the 18 branches give 14%. By the atoms that move, Cr gives 0.19 and Si gives 0.02.", "Transition: the isotropic Eliashberg equations give none down to 0.1 K with an assumed repulsion of μ* = 0.13, or even 0.10.", "The coupling makes the electrons 1 + λ = 1.21 times as heavy, and with that their heat capacity over the temperature is γ = 5.38 mJ/(mol K²) per formula unit. The bands alone give a plasma energy of E = 2.8 eV and a Fermi speed of v = 0.33 × 10⁶ m/s, in the mean over directions. With no isotropic transition, no gap, penetration depth or coherence length is given.", "With an eighth of the points on the mesh for the Fermi surface, λ comes out within 1%. The full mesh's density of states is within 3% of the converged one. The phonons' own mesh wasn't refined. The phonons were calculated directly at none of the wavevectors that would double the primitive cell, so an instability there could be missed."]}, "run_times": {"this_property": ["r²SCAN single point, 2 runs (6 atoms): 6 s (144 k-points) and 17 s (1,296 k-points) on 4 vCPUs (Intel Xeon).", "r²SCAN relaxation (6 atoms, 640 k-points, 7 steps): 25 s on 16 vCPUs (Intel Xeon).", "r²SCAN DFPT electron–phonon coupling with its ground state, Boltzmann resistivity and Eliashberg equations (6 atoms, 9×9×9 k-mesh, 3×3×3 q-mesh, 22×22×22 fine k- and q-mesh): 27 min on 60 vCPUs (Intel Xeon).", "Together these used 27 vCPU-hours."]}}